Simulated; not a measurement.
{"property": "formation energy and charge levels of a defect in a 2D semiconductor or insulator", "host": "monolayer MoSe₂ (2H)", "formula": "MoSe2", "defect": "Cr on a site of Mo beside an adatom of H", "symbol": "Cr_Mo–H_ad", "series": ["Atoms on a site of Mo, beside an adatom of H, in monolayer MoSe₂, with what is put in changing", "Monolayers with Cr on the site of a cation beside H as an adatom, with the host changing"], "method": "Plane-wave PAW DFT in our DFT code, on a free-standing monolayer that repeats only in its plane, with no symmetry and no vibrations. r²SCAN+rVV10 made 143 rough relaxations in a cell of 48 sites at one k-point, from different sites, remade bonds, random moves and net spins, and from the lowest neutral shapes among 120 relaxations in the learned potential PET-MAD and in another. r²SCAN+rVV10 relaxed the lowest few at each charge in the main cell of 108 sites at Γ, and HSE06, which has no dispersion here, relaxed the lowest few of those, and each charge's shape at the next. r²SCAN+rVV10 also tried HSE06's lowest. rev-vdW-DF2 relaxed only r²SCAN+rVV10's lowest, or failing that HSE06's. Each of these three functionals has its own lattice, which is held. Forces were brought under 0.025 eV/Å. The charges from −2 to +2 were tried. The screened hybrid is a single point on HSE06's structure. It is r²SCAN with a share of exact exchange that follows the sheet's calculated screening, from 6% at short range to 100% at long range. Spin–orbit coupling is only in the values that name it, which are single points with any moment along the normal. Each listed charge's lowest state in the main cell was tested by our DFT code's search for lower electronic states. A charged cell is corrected to a lone defect by our own form of the dielectric-slab correction (after Komsa and others, Phys. Rev. X 4, 031044), with r²SCAN+rVV10's static polarisabilities and the far atoms' potentials.", "lab_check_and_known_error": "This kind missed its lab check for levels, sites and ionisation energies, and passed it for the type of doping. The levels were measured by tunnelling in Mo and W dichalcogenides on substrates, while these sheets are free, and are themselves uncertain by 0.1 to 0.35 eV. With spin–orbit shifts added, HSE06's one-electron levels missed 21 measured depths by 0.30 eV on average (14% of the gap, against a mark of 10%), mostly by being shallower, and ordered 87% of clearly different pairs rightly. Its charge transition levels missed 12 by 0.29 eV (15%), the screened hybrid's by 0.27 (14%), and both ordered only 55% rightly. HSE06 had the measured type of doping in 24 of 26 cases, and the site, shape or spin in 10 of 14, some of them measured on thicker crystals, and two hosts' ionisation energies missed by 3% on average. Before doubtful measurements were set aside those were 25 of 29, 10 of 15 and, for three hosts, 6%. No formation energy was checked against a measurement. In r²SCAN+rVV10, and mostly in Mo and W dichalcogenides, a cell about twice as large moved formation energies and levels by 0.02 eV on average (under 1% of the mean energy or gap), though a shallow carrier's can move by 0.2. In that functional VASP repeated 49 formation energies to 0.02 eV on average (0.7% of their mean size), and 99 levels to under 0.01 eV (0.3% of the gap). In 59 cases from across this kind, a search with three times the starts found an HSE06 state that was over 0.1 eV lower (4% of a typical gap) at 10 of 195 charges, by up to 0.85 eV, though at none in a Mo or W dichalcogenide.", "definitions": "A defect counts as named while its guests stay near their sites and no other atom leaves its own by most of a bond. Other defects of the same atoms, such as swaps, weren't searched in full. Charge transition levels are thermodynamic, between the lowest shapes and spins found at each charge, and include the weakly screened energy of charging a sheet in vacuum. Of the band gaps, only the screened hybrid's and G₀W₀'s have that energy too, so a level just beyond another method's edge (a negative depth) can be inside a free sheet's gap. The screened hybrid's depths can be a few tenths of an eV too large, as its gap is mostly wider than G₀W₀'s and lacks spin–orbit coupling. A substrate or a dielectric would narrow the gap, and make donors and acceptors shallower. A carrier spreads over the cell if its mean weight on the outer half of the atoms is over 60% of that on all. A charge that is only such a carrier isn't counted, and a method that doesn't hold a charge has no value for its levels. A defect that is positive at mid-gap acts as a donor, and one that is negative as an acceptor, while a neutral one may still be a deep trap. There two charges are given where a level lies within 0.1 eV, and a neutral defect's spread carrier counts as given up. The screening length is 2π times the in-plane polarisability. One-electron levels are Kohn–Sham eigenvalues above that method's valence band, aligned by the far atoms with no charge correction. They're among the ten bands on either side of the last filled one, less those that spread over the cell. Without spin or spin–orbit coupling each holds two electrons. HSE06's solid reservoirs have r²SCAN+rVV10's cells, which are scaled to its own minimum unless they hold layers, chains or molecules. In a limit that is rich in one of the host's elements, the monolayer sets the other's, and no further compound is considered. A method in which the monolayer is unstable against its elements has no such limits. Heights count from the bent sheet, and nearest atoms are in Å from the defect's middle, with z along the normal. Moments are Hirshfeld's. A small v is a vacancy.", "notes": ["The functionals differ over magnetic metals, and HSE06 suits them least, so formation energies from metallic Cr are less sure, though the levels don't rest on that. In HSE06, r²SCAN+rVV10 and rev-vdW-DF2 that metal has 3.2, 2.4 and 0.7 μB, and a cohesion of 2.8, 3.7 and 4.3 eV an atom.", "In HSE06 and r²SCAN+rVV10 neutral Cr_Mo–H_ad is metastable, since the same atoms are lower as another defect, which is described at the end. No barrier between them was calculated, and no other neutral value is of that form.", "Cr_Mo–H_ad(+1) has opposed moments in HSE06, which favours them, so it may be a broken-symmetry stand-in for the true spin state. Its largest moment is 2.4 μB there, and 1.7 in r²SCAN+rVV10.", "Cr_Mo–H_ad(+1) ended with other moments in rev-vdW-DF2 than it started with.", "Cr_Mo–H_ad(0) has opposed moments in HSE06, which favours them, so it may be a broken-symmetry stand-in for the true spin state. Its largest moment is 2.8 μB there, and 2.3 in r²SCAN+rVV10.", "Cr_Mo–H_ad(0) ended with other moments in rev-vdW-DF2 than it started with.", "Cr_Mo–H_ad(-1) has opposed moments in HSE06, which favours them, so it may be a broken-symmetry stand-in for the true spin state. Its largest moment is 2.8 μB there, and 2.5 in r²SCAN+rVV10.", "Cr_Mo–H_ad(-2) has opposed moments in HSE06, which favours them, so it may be a broken-symmetry stand-in for the true spin state. Its largest moment is 2.9 μB there, and 2.7 in r²SCAN+rVV10.", "In r²SCAN+rVV10 the level to the charge +2 lies well inside the valence band, and isn't listed.", "In HSE06 the charge +1 is stable over less than 0.15 eV, which is within the method's error."], "host_values": {"lattice_constants_Å": {"HSE06": [3.281], "r²SCAN+rVV10": [3.304], "rev-vdW-DF2": [3.304]}, "bonds_in_HSE06_Å": {"Mo–Se": [2.51]}, "band_gap_eV": {"HSE06": 1.98, "screened hybrid": 2.44, "r²SCAN+rVV10": 1.57, "rev-vdW-DF2": 1.49, "r²SCAN+rVV10 with spin–orbit coupling": 1.46, "G₀W₀ from r²SCAN, on HSE06's structure": 2.18}, "valence_band_from_the_vacuum_eV": {"HSE06": -5.72, "screened hybrid": -5.99, "r²SCAN+rVV10": -5.58, "rev-vdW-DF2": -5.53, "r²SCAN+rVV10 with spin–orbit coupling": -5.48}, "static_screening_length_in_r²SCAN+rVV10_Å": 49.5, "carriers_trapped_by_the_perfect_sheet": {"about": "In the same cells and methods, the sheet with no defect was searched for a pair of holes or of electrons that traps itself, from joined atoms and broken bonds, and in HSE06 for a single carrier, from a few distortions. A positive depth means that they are lower trapped than in the band, and a negative one that the state is metastable. No barrier to trapping was calculated, and none of this was checked against a measurement.", "states": [{"carriers": "an electron", "structure_in_HSE06": "No bond is made or broken. The largest moment is 0.53 μB, on Mo.", "transition": "(0/-1)", "below_the_conduction_band_eV": {"HSE06": -0.29, "screened hybrid": -0.07}}]}, "formation_energy_eV_per_formula_unit": {"HSE06": -2.31, "r²SCAN+rVV10": -2.05, "rev-vdW-DF2": -1.85}}, "formation_energy_when_neutral_eV": {"caution": "Some of these results are doubtful; see the notes after them.", "from bcc Cr, H₂ gas and bcc Mo": {"HSE06": 2.22, "r²SCAN+rVV10": 1.89, "rev-vdW-DF2": 1.96}, "on the two limits": "They are lower bounds, since a guest's own compounds with the host's elements may form first, which can raise them by several eV.", "Mo-rich, with Cr from bcc Cr and H from H₂ gas": {"HSE06": 2.22, "r²SCAN+rVV10": 1.89, "rev-vdW-DF2": 1.96}, "Se-rich, with Cr from bcc Cr and H from H₂ gas": {"HSE06": -0.09, "r²SCAN+rVV10": -0.15, "rev-vdW-DF2": 0.11}, "notes_on_the_results": {"caution": ["At the charge 0 the same atoms were 0.4 eV lower as another defect, in HSE06, which isn't counted."]}}, "energy_to_part_it_into_its_two_neutral_defects_eV": {"HSE06": 1.02, "r²SCAN+rVV10": 0.83, "rev-vdW-DF2": 0.52}, "charge_with_the_Fermi_level_at_mid_gap": {"HSE06": "0", "screened hybrid": "0", "r²SCAN+rVV10": "0", "rev-vdW-DF2": "0"}, "charges_stable_within_the_gap": {"HSE06": [1, 0, -1], "screened hybrid": [1, 0, -1]}, "charge_transition_levels": [{"transition": "(+1/0)", "caution": "Some of these results are doubtful; see the notes after them.", "from_the_vacuum_eV": {"HSE06": -5.64, "screened hybrid": -5.61, "r²SCAN+rVV10": -5.55, "rev-vdW-DF2": -5.3, "r²SCAN+rVV10 with spin–orbit coupling": -5.55}, "above_the_valence_band_eV": {"HSE06": 0.09, "screened hybrid": 0.38, "r²SCAN+rVV10": 0.03, "rev-vdW-DF2": 0.24, "r²SCAN+rVV10 with spin–orbit coupling": -0.07}, "below_the_conduction_band_eV": {"HSE06": 1.89, "screened hybrid": 2.06, "r²SCAN+rVV10": 1.54, "rev-vdW-DF2": 1.26, "r²SCAN+rVV10 with spin–orbit coupling": 1.53}, "notes_on_the_results": {"caution": ["At the charge +1 the same atoms were 0.6 eV lower as another defect, in r²SCAN+rVV10's rough search, which isn't counted. At the charge 0 the same atoms were 0.4 eV lower as another defect, in HSE06, which isn't counted."]}}, {"transition": "(0/-1)", "caution": "Some of these results are doubtful; see the notes after them.", "from_the_vacuum_eV": {"HSE06": -4.29, "screened hybrid": -4.22, "r²SCAN+rVV10": -4.23, "rev-vdW-DF2": -4.08, "r²SCAN+rVV10 with spin–orbit coupling": -4.23}, "above_the_valence_band_eV": {"HSE06": 1.43, "screened hybrid": 1.76, "r²SCAN+rVV10": 1.35, "rev-vdW-DF2": 1.45, "r²SCAN+rVV10 with spin–orbit coupling": 1.25}, "below_the_conduction_band_eV": {"HSE06": 0.54, "screened hybrid": 0.67, "r²SCAN+rVV10": 0.22, "rev-vdW-DF2": 0.04, "r²SCAN+rVV10 with spin–orbit coupling": 0.21}, "notes_on_the_results": {"caution": ["At the charge 0 the same atoms were 0.4 eV lower as another defect, in HSE06, which isn't counted. At the charge -1 the same atoms were 0.3 eV lower as another defect, in r²SCAN+rVV10's rough search, which isn't counted."]}}, {"transition": "(-1/-2)", "caution": "Some of these results are doubtful; see the notes after them.", "from_the_vacuum_eV": {"HSE06": -3.51, "screened hybrid": -3.41, "r²SCAN+rVV10": -3.41, "rev-vdW-DF2": -3.26, "r²SCAN+rVV10 with spin–orbit coupling": -3.41}, "above_the_valence_band_eV": {"HSE06": 2.22, "screened hybrid": 2.58, "r²SCAN+rVV10": 2.17, "rev-vdW-DF2": 2.27, "r²SCAN+rVV10 with spin–orbit coupling": 2.07}, "below_the_conduction_band_eV": {"HSE06": -0.24, "screened hybrid": -0.14, "r²SCAN+rVV10": -0.6, "rev-vdW-DF2": -0.78, "r²SCAN+rVV10 with spin–orbit coupling": -0.61}, "notes_on_the_results": {"caution": ["In HSE06 and the screened hybrid the perfect sheet's own level for trapped electrons is deeper than this one or within 0.2 eV of it, so in this step the defect holds them little better, if at all. At the charge -1 the same atoms were 0.3 eV lower as another defect, in r²SCAN+rVV10's rough search, which isn't counted."]}}], "agreement_of_the_methods": "HSE06, r²SCAN+rVV10 and rev-vdW-DF2 agree on the sign of the formation energy from the elements, and span 0.33 eV, or 15% of the largest. HSE06, screened hybrid, r²SCAN+rVV10 and rev-vdW-DF2 agree on its charge at mid-gap. From the vacuum, the 4 functionals' (+1/0) levels span 0.34 eV, or 17% of HSE06's gap. From the vacuum, the 4 functionals' (0/-1) levels span 0.21 eV, or 11% of HSE06's gap. From the vacuum, the 4 functionals' (-1/-2) levels span 0.25 eV, or 13% of HSE06's gap.", "states": [{"charge": 1, "method": "HSE06", "net_spin_μB": 0, "structure": "One Cr lies 0.11 Å sideways from a site of Mo, with 6 Se at 2.43, 2.46 (×4) and 2.51 Å and 6 Mo at 3.23 (×2), 3.31 (×2) and 3.49 (×2) Å. One H lies 1.28 Å beyond the sheet's outer plane of atoms, in line with a site of Se along the normal, with 1 Se at 1.48 Å. The Cr and the H are 3.54 Å apart.", "largest_moments_μB": ["Cr 2.41", "Mo -0.36", "Mo -0.36", "Mo -0.28", "Mo -0.28", "Mo -0.27", "Mo -0.27"], "Bader_charges_e": ["Cr +1.07", "H -0.01"], "one_electron_levels_in_the_gap_eV": {"HSE06": ["1.23: up, empty, 61% on Mo, 26% on Se, 12% on Cr", "1.29: up, empty, 54% on Mo, 35% on Se, 11% on Cr", "1.49: up, empty, 51% on Mo, 32% on Se, 15% on Cr", "1.74: down, empty, 79% on Mo, 20% on Se", "1.97 (×2): down, empty, 64% on Mo, 34% on Se"], "r²SCAN+rVV10 with spin–orbit coupling": ["0.76: empty", "0.87: empty", "1.06: empty", "1.32: empty", "1.44: empty"]}, "charge_correction_eV": 0.75, "nearest_atoms": ["Cr 0.88 0.51 0.04", "H -0.88 -0.51 2.94", "Se -0.83 -0.48 1.47", "Se -0.83 -0.48 -1.51", "Se 0.79 2.34 -1.61", "Se 2.42 -0.48 -1.61", "Se 0.80 2.37 1.65", "Se 2.45 -0.49 1.65", "Mo 4.10 0.45 0.01", "Mo 2.44 3.33 0.01", "Mo -0.87 3.32 0.01", "Mo 2.44 -2.41 0.01", "Mo -2.61 0.48 0.02", "Mo -0.88 -2.50 0.02", "Se -4.19 -0.50 1.68", "Se -2.53 -3.38 1.68", "Se -2.52 2.38 1.67", "Se 0.80 -3.37 1.67"], "next_states_found": [{"higher_by_eV": {"HSE06": 0.15}, "net_spin_μB": 2, "structure": "One Cr lies 0.19 Å along the normal and 0.25 Å sideways from a site of Mo, with 6 Se at 2.40, 2.43, 2.46 (×2), 2.49 and 3.07 Å and 4 Mo at 3.08, 3.12, 3.28 and 3.35 Å. One H lies 1.20 Å beyond the sheet's outer plane of atoms, leaning from its nearest atom, with 1 Se at 1.48 Å. The Cr and the H are 4.55 Å apart. Its moments are opposed (a broken-symmetry state), so this isn't a true gap between multiplets."}, {"higher_by_eV": {"HSE06": 0.17}, "net_spin_μB": 0, "structure": "One Cr lies on a site of Mo, with 6 Se at 2.47 (×4) and 2.49 (×2) Å and 6 Mo at 3.29 (×2), 3.31 (×2), 3.33 and 3.35 Å. One H lies 0.16 Å beyond the sheet's outer plane of atoms, bridging two atoms, with 1 Se at 1.66 Å and 1 Mo at 1.82 Å. The Cr and the H are 3.44 Å apart. Its moments are opposed (a broken-symmetry state), so this isn't a true gap between multiplets."}]}, {"charge": 0, "method": "HSE06", "net_spin_μB": 1, "structure": "One Cr lies 0.17 Å along the normal and 0.21 Å sideways from a site of Mo, with 6 Se at 2.42 (×2), 2.44, 2.48 (×2) and 3.00 Å and 4 Mo at 3.14 (×2) and 3.31 (×2) Å. One H lies 1.17 Å beyond the sheet's outer plane of atoms, leaning from its nearest atom, with 1 Se at 1.49 Å. The Cr and the H are 4.49 Å apart.", "largest_moments_μB": ["Cr 2.76", "Mo -0.34", "Mo -0.34", "Mo -0.18", "Mo -0.18", "Mo -0.18", "Mo -0.18"], "Bader_charges_e": ["Cr +1.06", "H -0.08"], "one_electron_levels_in_the_gap_eV": {"HSE06": ["1.48: up, empty, 51% on Mo, 36% on Se, 13% on Cr", "1.54: up, empty, 60% on Mo, 28% on Se, 12% on Cr", "0.11: down, filled, 68% on Mo, 29% on Se", "1.97: down, empty, 55% on Mo, 37% on Se, 5% on Cr"], "r²SCAN+rVV10 with spin–orbit coupling": ["1.08 (×2): empty"]}, "nearest_atoms": ["Cr 1.43 0.83 -0.15", "H -1.43 -0.83 2.88", "Se -0.48 -0.28 1.88", "Se -0.35 -0.20 -1.47", "Se 1.25 2.67 -1.71", "Se 2.94 -0.26 -1.71", "Se 1.27 2.59 1.58", "Se 2.88 -0.20 1.58", "Se -3.74 -0.23 1.71", "Se -2.07 -3.12 1.71", "Mo 4.57 0.72 -0.04", "Mo 2.91 3.60 -0.04", "Mo -2.08 0.72 0.10", "Mo -0.42 -2.17 0.11", "Mo -0.40 3.58 0.01", "Mo 2.90 -2.14 0.01", "Se -2.03 2.65 1.69", "Se 1.28 -3.08 1.70", "Mo -3.68 -2.13 0.05"], "next_states_found": [{"higher_by_eV": {"HSE06": 0.19}, "net_spin_μB": 1, "structure": "One Cr lies 0.15 Å along the normal and 0.23 Å sideways from a site of Mo, with 5 Se at 2.42 (×2), 2.45 and 2.49 (×2) Å and 4 Mo at 3.13 (×2) and 3.31 (×2) Å. From it, that site's other neighbours are 1 Se at 3.28 Å. One H lies 1.88 Å along the normal and 0.78 Å sideways from a site of Mo, with 1 Se at 1.48 Å. The Cr and the H are 2.29 Å apart. Its moments are opposed (a broken-symmetry state), so this isn't a true gap between multiplets."}, {"higher_by_eV": {"HSE06": 0.35}, "net_spin_μB": 3, "structure": "One Cr lies 0.20 Å along the normal and 0.38 Å sideways from a site of Mo, with 5 Se at 2.38, 2.43, 2.45, 2.48 and 2.52 Å and 4 Mo at 2.98, 3.08, 3.20 and 3.50 Å. From it, that site's other neighbours are 1 Se at 3.13 Å. One H lies 1.20 Å beyond the sheet's outer plane of atoms, leaning from its nearest atom, with 1 Se at 1.48 Å. The Cr and the H are 4.61 Å apart. Its moments are opposed (a broken-symmetry state), so this isn't a true gap between multiplets."}]}, {"charge": -1, "method": "HSE06", "net_spin_μB": 2, "structure": "One Cr lies 0.17 Å along the normal and 0.35 Å sideways from a site of Mo, with 6 Se at 2.40, 2.43 (×2), 2.47, 2.50 and 3.06 Å and 4 Mo at 3.03, 3.10, 3.23 and 3.47 Å. One H lies 1.17 Å beyond the sheet's outer plane of atoms, leaning from its nearest atom, with 1 Se at 1.49 Å. The Cr and the H are 4.54 Å apart.", "largest_moments_μB": ["Cr 2.82", "Mo 0.42", "Mo -0.34", "Mo -0.30", "Mo -0.20", "Mo -0.17", "Se -0.09"], "Bader_charges_e": ["Cr +1.08", "H -0.09"], "one_electron_levels_in_the_gap_eV": {"HSE06": ["0.70: up, filled, 56% on Mo, 34% on Se, 9% on Cr", "1.65: up, empty, 56% on Mo, 30% on Se, 14% on Cr", "0.13: down, filled, 62% on Mo, 32% on Se, 5% on Cr", "0.48: down, filled, 62% on Mo, 34% on Se"], "r²SCAN+rVV10 with spin–orbit coupling": ["0.11: filled", "0.41: filled", "0.79: filled", "1.24: empty"]}, "charge_correction_eV": 0.71, "nearest_atoms": ["Cr 1.49 0.79 -0.16", "H -1.49 -0.79 2.88", "Se -0.59 -0.23 1.84", "Se -0.44 -0.14 -1.40", "Se 2.92 -0.29 -1.76", "Se 1.15 2.56 1.57", "Se 1.13 2.65 -1.69", "Se 2.85 -0.22 1.59", "Se -2.17 -3.11 1.71", "Se -3.87 -0.24 1.73", "Mo 4.51 0.69 -0.06", "Mo 2.80 3.59 -0.04", "Mo 2.82 -2.14 -0.01", "Mo -0.52 -2.15 0.10", "Mo -2.26 0.74 0.12", "Mo -0.55 3.60 0.01", "Se 1.19 -3.06 1.68", "Se -2.16 2.67 1.70", "Se 4.44 2.62 -1.68", "Se 4.43 2.60 1.59", "Mo -3.79 -2.12 0.05"], "next_states_found": [{"higher_by_eV": {"HSE06": 0.17}, "net_spin_μB": 2, "structure": "One Cr lies 0.17 Å along the normal and 0.35 Å sideways from a site of Mo, with 5 Se at 2.40, 2.43, 2.45, 2.47 and 2.53 Å and 4 Mo at 3.03, 3.10, 3.22 and 3.47 Å. From it, that site's other neighbours are 1 Se at 3.33 Å. One H lies 1.76 Å along the normal and 0.76 Å sideways from a site of Mo, with 1 Se at 1.49 Å. The Cr and the H are 2.25 Å apart. Its moments are opposed (a broken-symmetry state), so this isn't a true gap between multiplets."}, {"higher_by_eV": {"HSE06": 0.43}, "net_spin_μB": 4, "structure": "One Cr lies 0.19 Å along the normal and 0.40 Å sideways from a site of Mo, with 5 Se at 2.39, 2.42, 2.45 and 2.50 (×2) Å and 3 Mo at 2.97, 3.08 and 3.20 Å. From it, that site's other neighbours are 1 Se at 3.14 Å. One H lies 1.21 Å beyond the sheet's outer plane of atoms, leaning from its nearest atom, with 1 Se at 1.49 Å. The Cr and the H are 4.61 Å apart."}]}, {"charge": -2, "method": "HSE06", "net_spin_μB": 3, "structure": "One Cr lies 0.20 Å along the normal and 0.44 Å sideways from a site of Mo, with 5 Se at 2.41 (×2), 2.46 (×2) and 2.49 Å and 4 Mo at 3.00 (×2) and 3.39 (×2) Å. From it, that site's other neighbours are 1 Se at 3.14 Å. One H lies 1.18 Å beyond the sheet's outer plane of atoms, leaning from its nearest atom, with 1 Se at 1.49 Å. The Cr and the H are 4.62 Å apart.", "largest_moments_μB": ["Cr 2.94", "Mo 0.55", "Mo 0.54", "Mo -0.45", "Mo -0.45", "Mo -0.07", "Mo -0.07"], "Bader_charges_e": ["Cr +1.10", "H -0.11"], "one_electron_levels_in_the_gap_eV": {"HSE06": ["0.63: up, filled, 54% on Mo, 36% on Se, 10% on Cr", "0.88: up, filled, 57% on Mo, 32% on Se, 11% on Cr", "0.15: down, filled, 68% on Mo, 26% on Se, 6% on Cr", "0.51: down, filled, 60% on Mo, 34% on Se, 6% on Cr", "0.62: down, filled, 61% on Mo, 35% on Se"], "r²SCAN+rVV10 with spin–orbit coupling": ["0.08: filled", "0.52 (×2): filled", "0.84: filled", "1.00: filled"]}, "charge_correction_eV": 2.87, "nearest_atoms": ["Cr 1.48 0.86 -0.20", "H -1.48 -0.86 2.90", "Se -0.61 -0.35 1.80", "Se -0.44 -0.25 -1.34", "Se 1.10 2.66 -1.75", "Se 2.86 -0.38 -1.75", "Se 1.12 2.54 1.56", "Se 2.76 -0.30 1.56", "Se -3.92 -0.34 1.75", "Se -2.25 -3.23 1.75", "Mo 2.77 3.56 -0.07", "Mo 4.47 0.61 -0.07", "Mo -2.31 0.62 0.12", "Mo -0.62 -2.31 0.12", "Mo 2.80 -2.27 -0.01", "Mo -0.56 3.56 -0.01", "Se 4.40 2.54 -1.69", "Se -2.17 2.58 1.68", "Se 1.15 -3.17 1.68", "Se 4.38 2.53 1.57"], "next_states_found": [{"higher_by_eV": {"HSE06": 0.15}, "net_spin_μB": 3, "structure": "One Cr lies 0.20 Å along the normal and 0.43 Å sideways from a site of Mo, with 5 Se at 2.41 (×2) and 2.48 (×3) Å and 4 Mo at 3.01 (×2) and 3.39 (×2) Å. From it, that site's other neighbours are 1 Se at 3.42 Å. One H lies 1.71 Å along the normal and 0.74 Å sideways from a site of Mo, with 1 Se at 1.50 Å. The Cr and the H are 2.27 Å apart. Its moments are opposed (a broken-symmetry state), so this isn't a true gap between multiplets."}, {"higher_by_eV": {"HSE06": 0.29}, "net_spin_μB": 1, "structure": "One Cr lies 0.20 Å along the normal and 0.41 Å sideways from a site of Mo, with 5 Se at 2.42 (×2), 2.45 and 2.49 (×2) Å and 4 Mo at 3.00, 3.03, 3.35 and 3.44 Å. From it, that site's other neighbours are 1 Se at 3.16 Å. One H lies 1.20 Å beyond the sheet's outer plane of atoms, leaning from its nearest atom, with 1 Se at 1.49 Å. The Cr and the H are 4.65 Å apart. Its moments are opposed (a broken-symmetry state), so this isn't a true gap between multiplets."}]}], "lowest_neutral_shapes_of_the_search": [{"method": "r²SCAN+rVV10, roughly, in the small cell", "above_the_lowest_eV": 0.0, "net_spin_μB": 1, "structure": "One Cr lies 0.16 Å along the normal and 0.18 Å sideways from a site of Mo, with 6 Se at 2.42 (×3), 2.47 (×2) and 2.98 Å and 6 Mo at 3.17 (×2), 3.32 (×2) and 3.51 (×2) Å. One H lies 1.17 Å beyond the sheet's outer plane of atoms, leaning from its nearest atom, with 1 Se at 1.49 Å. The Cr and the H are 4.47 Å apart."}, {"method": "r²SCAN+rVV10, roughly, in the small cell", "above_the_lowest_eV": 0.18, "net_spin_μB": 1, "structure": "One Cr lies 0.15 Å along the normal and 0.19 Å sideways from a site of Mo, with 5 Se at 2.42 (×3) and 2.49 (×2) Å and 4 Mo at 3.17 (×2) and 3.33 (×2) Å. From it, that site's other neighbours are 1 Se at 3.24 Å. One H lies 1.84 Å along the normal and 0.77 Å sideways from a site of Mo, with 1 Se at 1.49 Å. The Cr and the H are 2.23 Å apart."}, {"method": "r²SCAN+rVV10, roughly, in the small cell", "above_the_lowest_eV": 0.42, "net_spin_μB": 1, "structure": "One Cr lies 0.20 Å sideways from a site of Mo, with 6 Se at 2.42 (×2), 2.43, 2.48 (×2) and 2.51 Å and 5 Mo at 3.13, 3.20, 3.24, 3.45 and 3.49 Å. One H lies 1.26 Å beyond the sheet's outer plane of atoms, in line with a site of Se along the normal, with 1 Se at 1.48 Å. The Cr and the H are 3.54 Å apart."}, {"method": "r²SCAN+rVV10, roughly, in the small cell", "above_the_lowest_eV": 0.45, "net_spin_μB": 3, "structure": "One Cr lies 0.21 Å along the normal and 0.37 Å sideways from a site of Mo, with 5 Se at 2.37, 2.41, 2.46 (×2) and 2.52 Å and 3 Mo at 2.99, 3.11 and 3.18 Å. From it, that site's other neighbours are 1 Se at 3.14 Å. One H lies 1.19 Å beyond the sheet's outer plane of atoms, leaning from its nearest atom, with 1 Se at 1.48 Å. The Cr and the H are 4.61 Å apart."}], "the_same_neutral_atoms_as_another_defect": {"lower_by_eV": {"HSE06": 0.36, "r²SCAN+rVV10": 0.44}, "method": "HSE06", "net_spin_μB": 1, "structure": "One Cr lies 0.17 Å sideways from a site of Mo, with 6 Se at 2.44 (×2) and 2.51 (×4) Å and 6 Mo at 3.18 (×2), 3.29 (×2) and 3.48 (×2) Å. One H lies in the sheet's middle plane, bridging two atoms, with 2 Mo at 1.82 Å. The Cr and the H are 2.24 Å apart."}, "run_times": ["r²SCAN+rVV10 single point in our DFT code (48 atoms): 16 s on 4 vCPUs (AMD EPYC).", "r²SCAN+rVV10 rough relaxations of the search, up to eight in turn, in our DFT code, 24 runs (49 atoms): 68 to 4,587 s each on 4 vCPUs (AMD EPYC, AMD EPYC 9755, Intel Xeon).", "relaxations with a learned potential, and not DFT (49 atoms): 11 s on one shared H100.", "relaxations with the learned potential PET-MAD, and not DFT (49 atoms): 106 s on 16 vCPUs (AMD EPYC).", "r²SCAN+rVV10 single point in our DFT code, 6 runs (108 to 109 atoms): 47 to 378 s each on 16 vCPUs (AMD EPYC, Intel Xeon).", "r²SCAN+rVV10 relaxation in our DFT code, 26 runs (109 atoms): 155 to 645 s each on 16 vCPUs (AMD EPYC, AMD EPYC 9755, Intel Xeon).", "HSE06 single point in our DFT code (108 atoms): 20 s on one H200.", "HSE06 relaxation in our DFT code, 23 runs (109 atoms): 23 to 47 s each on one H100.", "r²SCAN+rVV10 search for a lower electronic state in our DFT code, 5 runs (109 atoms): 463 to 812 s each on 16 vCPUs (AMD EPYC, AMD EPYC 9755, Intel Xeon).", "HSE06 search for a lower electronic state in our DFT code, 5 runs (109 atoms): 66 to 122 s each on one H100.", "screened hybrid single point in our DFT code (108 atoms): 43 s on one H200.", "screened hybrid single point with a search for a lower electronic state in our DFT code, 4 runs (109 atoms): 128 to 172 s each on one H100.", "rev-vdW-DF2 single point in our DFT code (108 atoms): 37 s on 16 vCPUs (AMD EPYC).", "rev-vdW-DF2 relaxation with a search for a lower electronic state in our DFT code, 4 runs (109 atoms): 402 to 757 s each on 16 vCPUs (AMD EPYC 9755, Intel Xeon).", "r²SCAN+rVV10 spin–orbit single point in our DFT code (108 atoms): 20 s on one H200.", "r²SCAN+rVV10 spin–orbit single point with a search for a lower electronic state in our DFT code, 4 runs (109 atoms): 52 to 101 s each on one H100."]}